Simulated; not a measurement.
{"formula": "NaHCl2", "space_group": "R-3m", "property": "spin–orbit splittings at the band edges", "method": {"name": "r²SCAN with spin–orbit coupling", "program": "dft", "known_error": "In our tests on 11 semiconductors with no atom heavier than tellurium, r²SCAN's split-off energies were typically 5% under the measured ones (in Carrier and Wei, arXiv:cond-mat/0403409), while its gaps are usually too narrow, and its spin splittings have had only one test against measurement (Sakano et al., arXiv:1205.3005)."}, "notes": ["The bands, and so the gap, were made self-consistent with spin–orbit coupling, with no atom moved.", "The crystal has an inversion, which with time reversal keeps every level twofold, so no band's spins are split.", "Coordinates of k are in the reciprocal axes of the conventional cell.", "The remaining notes are on the crystal's structure and ground state.", "The gap of a halide in r²SCAN is typically 25 to 35% too narrow, by our tests."], "values": {"r²SCAN_gap_without_the_coupling_eV": 6.24, "r²SCAN_gap_with_the_coupling_eV": 6.23, "valence_top_at": "near k = (0.08, 0.08, 0)", "conduction_bottom_at": "Γ", "valence_spin_splitting_meV": 0, "valence_spin_splitting_coefficient_α_eV_Å": 0, "conduction_spin_splitting_meV": 0, "conduction_spin_splitting_coefficient_α_eV_Å": 0}, "structure": {"cell": {"a": 4.22, "c": 17.721}, "sites": [["Na", "3a", 0, 0, 0], ["H", "3b", 0, 0, 0.5], ["Cl", "6c", 0, 0, 0.4125]], "relaxed_in": "r²SCAN", "starting_structure": "a calculated one from the Alexandria database"}, "ground_state": {"method": "r²SCAN", "program": "dft", "energy_above_hull_meV_per_atom": 28, "magnetic_order": "none"}, "notes_on_the_results": {"notes": ["Without the coupling, neither edge is a threefold level that lies clear of the other bands, so no split-off energy is given."]}, "run_times": {"this_property": ["r²SCAN+SOC single point with band energies (4 atoms, 108 k-points, with a search for the band edges over many further k-points): 4 s on 16 vCPUs (Intel Xeon)."]}}